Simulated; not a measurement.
{"film": "Ni2Al3", "face": "Ni₂Al₃(10-11)", "precursor": "NiCl2", "co_reactants": ["Al(CH3)3", "H2"], "about": "A calculated cycle of thermal atomic layer deposition (ALD), in growth on one face of the film itself, so it says nothing of nucleation on another material. Its values are calculated, and use a measurement only where they say so. The precursor and the process may never have been tried, and volatility wasn't calculated. * marks an adsorbed species, (g) a gas and (s) a solid. Formulas show which atoms are joined, and no multiple bonds.", "caveat": "In rev-vdW-DF2's tests of this slab with Cl, CO and an adatom, a finer k-mesh than the energies' moved an energy of adsorption by up to 0.01 eV (0.9%), a wider cell (where the site was the same) by 0.01 eV (0.9%), and more held layers by 0.04 eV (2.9%), where the percentages are of those energies' mean size.", "series": ["Thermal ALD on Ni₂Al₃(10-11) with Al(CH3)3 and then H2, in which the metal's precursor changes", "Thermal ALD on Ni₂Al₃(10-11) from NiCl2, in which the co-reactant changes", "Thermal ALD from NiCl2 and Al(CH3)3 and then H2, in which the film or its face changes"], "conditions": "NiCl2 at 10 Pa for 2 s, then Al(CH3)3 at 100 Pa for 10 s, then H2 at 100 Pa for 10 s, each followed by 5 s in vacuum. Single NiCl2 units are in equilibrium with larger molecules, which are taken to land as such units with no barrier. Single Al(CH3)3 units are in equilibrium with larger molecules, which are taken to land as such units with no barrier.", "method": {"slab": "The slab was cut from the crystal at rev-vdW-DF2's lattice (a = 4.023, c = 4.895 Å), and is 8.5 Å thick, with its lowest 56% of atoms held and Al outermost. In rev-vdW-DF2 it had the lowest surface energy of 27 endings of 9 low-index faces that aren't polar, each in its smallest cell, at chemical potentials midway between those of the film's equilibria with its two neighbouring solids.", "dft": "Plane-wave PAW DFT in our DFT code. Each adsorbed fragment and each step was calculated alone on a slab about 11 to 14 Å wide. Learned potentials proposed poses and paths, and rev-vdW-DF2 gave the structures and the adsorbates' harmonic vibrations. r²SCAN+rVV10, optB88-vdW and RPBE are single points on those. optB88-vdW is close kin to rev-vdW-DF2, so their agreement shows little. RPBE has no dispersion, and can leave a molecule unbound on those structures, which acts as a false barrier to its landing, so its kinetics means little for bulky precursors.", "network": "The steps were listed by rule: the loss of each ligand, the scissions of small fragments, chosen transfers of H and of ligands, and the ways to volatile products. A step outside that list may be faster. A metal complex or silane that any of our cycles doses is taken only in the pose in which it lands, even where a step makes it on the face. Some have a form that is lower by 0.2 to about 2 eV, so such a step can be far too slow. No step here joins C* to C2*, which can matter. The co-reactant by itself runs on all this cycle's steps, which depend on the precursor's ligands, so its own deposit, and whether growth counts as self-limited, can differ greatly between cycles on one face.", "rates": "Harmonic transition-state theory, on the adsorbates' own modes less a saddle's lowest, with those under 50 cm⁻¹ raised to that, and ideal gases with their full entropy. There's no tunnelling, and equivalent paths count once. Diffusion and a molecule's landing in its adsorbed state are assumed to have no barrier. An atom joins or leaves a solid, with no barrier, as a bare adatom. On a flat face a lone one usually lies well above the solid, so the last ligand may leave more easily at a real step or island. A metal atom can also do so with one of the face's O, as at a kink, and in a further run with one halogen. Either can give etching, which may or may not be real. Where DFT's layers of a compound film's own elements, or of Al or Zn, gather into islands, atoms also pass straight between those and the solids, which can speed etching as well as growth, though a step's values are a lone adatom's. Other atoms first have to leave theirs.", "simulation": "Our own mean-field rate equations, with 15 sites a nm² and nothing fitted to measurements, ran from the clean face for up to 100 cycles. Residues can go on building up for thousands, so even a growth that isn't marked as still changing may later fall, or stop. By-products never return, one with a metal, Si or B but no C or H leaves no faster than its vapour pressure in that functional allows (where it isn't also a reactant, and the calculated solids and 100 Pa of O2 can make it up; RPBE's is often many powers of ten above the others', and can give false etching), and the face keeps its structure. In a cycle, residues stay on top and block the face, and a solid that their chemical potentials favour is only noted. The precursor was also run by itself, on the steps that all its cycles on this face share, and once more with its metal's carbides, nitrides, oxides and phosphides free to grow and one atomic layer of the film within reach. Any carbon of its own can also become graphite, with no barrier, in a third such run, and in no other. In those three its own O, and its N except on a nitride, are crowded as its other fragments are. No other solid has a surface of its own, so the model can miss the growth of an oxide that ends a real window. The cycles ended sooner only where they repeated exactly, or were very slow to integrate. Any others are marked as still changing if their deposit varied by over 5% plus 0.005 atoms a nm² in the last 30, unless they swing. A swing's mean can depend on the time steps. The metal and each calculated compound of the film's two elements can grow, with no barrier to nucleation or to mixing, though a bare metal atom reaches a compound only through its pure solid, and one atomic layer of the earlier film can react in each cycle, or in the whole of a reactant's run by itself. Many windows rest on that depth. Bare foreign adatoms that are under 1e-20 a site name no solid, unless the face also holds islands of them, or bare carbon chains.", "crowding": "A fragment's binding weakens as in DFT's layers of it, or of one with the same two or more atoms other than H, and steeply beyond the densest, which a small cell can make too sharp for a large ligand. Any other, and NH3, is raised by the layer's spreading pressure times its van der Waals footprint, and if it's volatile by at most its binding. Any attraction in DFT's layers is left out, unless single atoms gather into islands. A gas with a calculated vapour pressure counts as volatile above 1e-4 Pa, a sharp switch that can itself start or stop the growth. Only this cycle's own layers lend their curves, so another cycle on this face may crowd the same fragment differently. A molecule that may lie on top of the layer takes almost no room, so one that evaporates slowly can pile up past a layer. A metal complex's saddle is raised as its reactants are, and any other by the mean of its two sides. There are no hydrogen bonds between unlike species, so NH3 and H2O are hindered too much. In 5678 of our rev-vdW-DF2 calculations of a fragment or a saddle in a layer of another, made after this rule was chosen, the mean rise was 0.52 eV, and 0.80 eV by this rule, whose mean error was 0.50 eV (77% of the rises' mean size). 40% of those layers were of O, CO, Cl or F, and 75% on pure metals. A full layer can jam, since a step's products need their whole size in it, which can give a false lack of growth. Growth can be very sensitive to those sizes: making one residue 7% smaller cut one cycle's a hundredfold, and giving fragments that differ only in H their own sizes, in place of one, moved some onsets by over 200 K, in several functionals alike. The model also assumes that H crowds only H, that bare metal atoms crowd only each other, that a co-reactant's own O, N, halogen, Si, B, Al or Zn species crowd only each other (but for O beside a halide or oxide precursor), and that all the rest crowd each other. In DFT's layers those groups do crowd each other. The assumption stands in for a real layer's defects and for reactions on top of it, so the groups' amounts can add up to more than a real face holds. One further run has a single group."}, "checks_against_measurements": ["This model missed our pass mark against published processes (70% of each outcome right, and temperatures within 50 K, better than guessing their median and 75% in order). So did an earlier version, whose cases guided its changes. It ran at its own doses, on flat faces, and is fitted to no case, but wasn't built blind to any. Growth counted, self-limited or not, at any temperature that the paper tried, unless one foreign solid stayed favoured. The figures are rev-vdW-DF2's. Its new cases are too few for a pass. Of 6 processes that grew the metal, it grew it in 3, but all of those are just old cases with one more dose. In 6 that grew an oxide or a nitride, it grew no metal, but nothing else either. For 7 precursors, its temperatures of decomposition were a mean 219 K from the published ones (42% of the absolute temperature; +162 K with its sign), or 120 K (23%; +40 K) if their carbon can become graphite, against 85 K for guessing their median. Many of the published ones are only upper bounds, and one is disputed. On the old cases, which are no test of the changes, it grew the metal in 19 of the 24 that did (RPBE in 4, and rev-vdW-DF2 in 2 if every adsorbate crowds every other), and wrongly in 3 of the 11 that didn't. It was off by 78 K (16%; +58 K) in 18 lowest reported temperatures of growth, against 47 K for guessing, and by 267 K (50%; +255 K) in 8 of decomposition, or 126 K (24%; +37 K) with graphite, against 86 K. Temperatures outside 50 to 650 °C count as those ends, and without graphite 9 of the 15 precursors didn't decompose below 650 °C. Most of the processes that grew the metal burn the ligands of Ru, Rh or Ir, and none confirms the model's growth from a chloride, or of a silicide or an aluminide.", "The model also missed our pass mark on published processes for Co, Cu, Ni, Pt, W and four nitrides, with no silicide or aluminide among them. They were listed beforehand, but the model was then changed after runs on closely related cycles, and a few weren't calculated. In rev-vdW-DF2 it grew the metal in 13 of 15 that did (7 if every adsorbate crowds every other, and 4 in RPBE), though two of those were only a Cu precursor's own decomposition. The count stayed at 13 until more of nitrogen's steps were added, which made it 14, but that came after these results had been seen, so the gain is no test. It grew the metal in just 2 of 12 more that had been set aside as poorer tests. It grew a conducting nitride in 2 of 10 that did, and only from 450 °C. Of 28 that gave an oxide, another nitride or nothing, it wrongly grew the conductor in 11 (4 with that crowding), and nothing in 14. With O₂ or O₃ as the only co-reactant, all 12 processes of Co, Cu, Ni and W really gave oxides, but it gave the metal in 7. It was off by a mean 122 K (23% of the absolute temperature; +89 K with its sign) in 11 lowest reported temperatures of growth, most of all on the nitrides, against 79 K for guessing their median. In 11 temperatures of decomposition, many only bounds and none on Cu or Ni, it was off by 264 K (51%; +264 K), or 135 K (26%; +84 K) with graphite, against 66 K. Those figures count as 650 °C the 2 that didn't grow below that, and the 7 that didn't decompose (1 with graphite).", "Against the tabulated enthalpies of 26 whole reactions of 12 precursors (halides, carbonyls and RuO₄), for each molecule of precursor, the mean absolute error was 1.57 eV (47% of the mean size) in rev-vdW-DF2, 1.59 (47%) in r²SCAN+rVV10, 1.94 (57%) in optB88-vdW and 1.76 (52%) in RPBE. Every one was too far uphill in every method, so the methods' spread doesn't show this error. VASP repeated three of them in all but RPBE, and was a further 0.05 to 0.36 eV uphill (2% to 13% of the error). In rev-vdW-DF2, 93 differences between them of over 0.3 eV (5.1 on average) were 15% off, and 95% had the right sign. So rev-vdW-DF2 missed our pass mark (0.5 eV and 15%). For 3 that burn two precursors' ligands, the mean absolute error was 5.53 eV (8.9% of the mean size) in rev-vdW-DF2, 4.46 (7.1%) in r²SCAN+rVV10, 5.67 (9.1%) in optB88-vdW and 4.88 (7.8%) in RPBE. So rev-vdW-DF2 missed our pass mark (the same).", "Against 15 barriers of small molecules on Ru, Rh, Ir and NiAl, derived from measurements (three are those of functionals that match molecular beams, one of them RPBE), the mean absolute error was 0.41 eV (46% of the mean size) in rev-vdW-DF2, 0.50 (55%) in r²SCAN+rVV10, 0.35 (39%) in optB88-vdW and 0.16 (18%) in RPBE. On average rev-vdW-DF2 put the 7 from the gas 0.56 eV (77%) too low, the 5 splittings on the surface 0.29 eV (31%) too low and the 3 recombinations 0.28 eV (22%) too high. In rev-vdW-DF2, 29 differences between them of over 0.2 eV (0.87 on average) were 58% off, and 86% had the right sign. So rev-vdW-DF2 missed our pass mark (0.2 eV and 25%, with differences under 50% off and 85% right in sign). RPBE met it. Trends between faces are barely tested. No measured case had a halogen, a precursor or a large ligand, or was on Mo or a silicide.", "Against 9 binding energies of H, O and small molecules on Ru, Rh and Ir, derived from measurements, the mean absolute error was 0.33 eV (29% of the mean size) in rev-vdW-DF2, 0.49 (43%) in r²SCAN+rVV10, 0.33 (29%) in optB88-vdW and 0.29 (25%) in RPBE. In rev-vdW-DF2, all of them were too strong. RPBE's error is mostly that of NH₃ and two alkanes, which it binds too weakly or not at all. In rev-vdW-DF2, 7 differences between them of over 0.2 eV (0.61 on average) were 25% off, and 100% had the right sign. So rev-vdW-DF2 missed our pass mark (0.2 eV and 25%, with differences under 50% off and 85% right in sign). Trends between faces are barely tested. No measured case had a halogen, a precursor or a large ligand, or was on Mo or a compound."], "this_network": {"fragments": 45, "steps": {"with a saddle": 67, "with no saddle on their lowest proposed path": 1, "with an estimated top": 3, "dropped, since a fragment of theirs falls apart by itself": 1}, "layers": 11}, "how_steps_are_given": "Each functional's list is the reaction energy and the barrier (electronic, in eV), and log10 of the rate constant per second at 200, 300 and 400 °C. All are for the bare face, and count from reactants that lie apart, so crowding changes them. A rate is the constant times each reactant's coverage, and a landing's is for one site at its dose's pressure. The bonds and the prefactor are rev-vdW-DF2's, and the prefactor goes with the electronic barrier at 300 °C. The lists of fastest steps rank only scissions, chosen transfers and desorption, and not additions or most other reverse steps, which may be faster.", "cycle": {"simulation": "rev-vdW-DF2's at 225 °C", "outcome": "self-limited growth, off the film's composition, with solid C favoured", "its last cycle's balance for each Ni atom, to two figures, without traces but with side reactions, which an endless supply of gas can make huge": "2.2 Al(CH3)3(g) + 0.44 [NiCl2]2(g) + 0.11 NiCl2(g) → 0.2 Ni3Al(s) + 0.41 Ni(s) + 2 Al(CH3)2Cl(g) + 0.98 C2H4(g) + 0.93 H2(g) + 0.52 CH3(g) + 0.11 CH4(g)", "route": "One closed route along that cycle's net flows, for one unit of Ni3Al. Others run beside it, so its net reaction needn't be the balance. On balance this route takes up no H2.", "net": {"reaction": "7 Al(CH3)3(g) + 3/2 [NiCl2]2(g) → Ni3Al(s) + 6 Al(CH3)2Cl(g) + 9 CH3(g)", "electronic energy, and free energy at 200, 300 and 400 °C with each gas at 1 bar, in eV": {"rev-vdW-DF2": [4.53, -0.01, -0.81, -1.59], "r²SCAN+rVV10": [3.97, -0.57, -1.36, -2.15], "optB88-vdW": [4.52, -0.02, -0.82, -1.6], "RPBE": [4.56, 0.02, -0.78, -1.56]}, "agreement": "The functionals agree on the sign at 300 °C, where they differ by up to 0.58 eV, or 62% of its mean size.", "by_other_methods": {"about": "Enthalpy at 298 K, partly from measurement. The gases and the solid's free atoms are in each method, in Gaussians, with rev-vdW-DF2's vibrations. The atoms condense by their elements' measured enthalpies of sublimation (CRC Handbook, 2000), and a compound forms from its elements in rev-vdW-DF2. It has no spin–orbit coupling, whose lowering of a heavy atom would put deposition further downhill. No rate or simulation uses it. Against the tabulated enthalpies of 12 reductions of gaseous halides and oxides by H₂, the mean absolute error was 0.46 eV (20% of the mean size) in ωB97M-V, 0.55 (23%) in ωB97M(2) and 0.35 (15%) in CCSD(T). So ωB97M-V missed our pass mark (0.5 eV and 15%). On the 26 reactions by which the slabs' methods were checked, the mean absolute error was 0.72 eV (21% of the mean size) in ωB97M-V, 0.85 (25%) in ωB97M(2) and 0.32 (9.4%) in CCSD(T). On the 3 that burn ligands, the mean absolute error was 1.68 eV (2.7% of the mean size) in ωB97M-V, 1.68 (2.7%) in ωB97M(2) and 0.32 (2.1%) in CCSD(T) (on the 1 that gave a value). No scored case had Rh or Ir. The double hybrid ωB97M(2) can break down on Ni and Co complexes: it gives 4.0 eV for Ni(CO)4 → Ni + 4 CO, over twice CCSD(T)'s 1.9. No scored case had Co.", "enthalpy_at_25_°C_eV": {"ωB97M-V": 5.03, "ωB97M(2)": 5.67}}}, "doses": [{"dose": "NiCl2", "sum": "3/2 [NiCl2]2(g) → 3 NiCl2*", "steps": [{"step": "[NiCl2]2(g) → 2 NiCl2*", "times": "3/2", "rev-vdW-DF2": [-9.94, 0.0, 3.5, 2.4, 1.1], "r²SCAN+rVV10": [0.0], "optB88-vdW": [-10.05, 0.0, 3.4, 2.2, 0.9], "RPBE": [-8.45, 0.0, 0.0, -1.1, -2.0]}]}, {"dose": "Al(CH3)3", "sum": "7 Al(CH3)3(g) + 3 NiCl2* → Ni3Al(s) + 6 Al(CH3)2Cl(g) + 9 CH3(g)", "steps": [{"step": "Al(CH3)3(g) → Al(CH3)3*", "times": "7", "rev-vdW-DF2": [-1.17, 0.0, 5.0, 4.9, 4.9], "r²SCAN+rVV10": [-1.32, 0.0, 5.0, 4.9, 4.9], "optB88-vdW": [-1.18, 0.0, 5.0, 4.9, 4.9], "RPBE": [-0.38, 0.0, 3.7, 3.2, 2.9]}, {"step": "Al(CH3)3* → Al(CH3)2* + CH3*", "rev-vdW-DF2": [-0.58, 0.0, 12.8, 12.7, 12.7], "r²SCAN+rVV10": [-0.64, 0.02, 12.5, 12.5, 12.5], "optB88-vdW": [-0.58, 0.0, 12.8, 12.8, 12.8], "RPBE": [-0.65, 0.0, 12.9, 12.8, 12.8], "bonds_at_the_saddle": "Al–C 2.43 Å", "log10_prefactor": 12.7}, {"step": "Al(CH3)2* → Al(CH3)* + CH3*", "rev-vdW-DF2": [-0.64, 0.01, 12.8, 12.8, 12.8], "r²SCAN+rVV10": [-0.61, 0.06, 12.3, 12.4, 12.5], "optB88-vdW": [-0.7, 0.0, 12.9, 12.9, 12.9], "RPBE": [-0.75, 0.0, 12.8, 12.8, 12.9], "bonds_at_the_saddle": "Al–C 2.41 Å", "log10_prefactor": 12.9}, {"step": "NiCl2* → NiCl* + Cl*", "times": "3", "rev-vdW-DF2": [-0.26, 0.12, 11.2, 11.5, 11.6], "r²SCAN+rVV10": [-0.16, 0.2, 10.4, 10.8, 11.0], "optB88-vdW": [-0.26, 0.1, 11.4, 11.6, 11.7], "RPBE": [-0.29, 0.12, 11.3, 11.5, 11.6], "bonds_at_the_saddle": "Ni–Cl 2.96 Å", "log10_prefactor": 12.5}, {"step": "Al(CH3)* → Al* + CH3*", "rev-vdW-DF2": [-0.22, 0.72, 4.6, 5.9, 6.8], "r²SCAN+rVV10": [-0.18, 0.81, 5.1, 6.1], "optB88-vdW": [-0.22, 0.76, 4.2, 5.5, 6.5], "RPBE": [-0.11, 0.93, 2.4, 4.0, 5.2], "bonds_at_the_saddle": "Al–C 2.46 Å", "log10_prefactor": 12.2}, {"step": "NiCl* → Ni* + Cl*", "times": "3", "rev-vdW-DF2": [0.13, 0.33, 9.1, 9.7, 10.1], "r²SCAN+rVV10": [0.29, 0.45, 7.8, 8.6, 9.2], "optB88-vdW": [0.11, 0.31, 9.3, 9.8, 10.3], "RPBE": [0.12, 0.35, 8.9, 9.5, 10.0], "bonds_at_the_saddle": "Ni–Cl 3.02 Å", "log10_prefactor": 12.6}, {"step": "Al(CH3)3* + Cl* → Al(CH3)3Cl*", "times": "6", "rev-vdW-DF2": [0.32, 0.46, 6.4, 7.2, 7.9], "r²SCAN+rVV10": [0.34, 0.43, 6.7, 7.5, 8.1], "optB88-vdW": [0.26, 0.49, 6.1, 7.0, 7.6], "RPBE": [0.2, 0.67, 4.1, 5.4, 6.3], "bonds_at_the_saddle": "Al–Cl 3.10 Å", "log10_prefactor": 11.3}, {"step": "Al(CH3)3Cl* → Al(CH3)2Cl* + CH3*", "times": "6", "note": "Its lowest proposed path had no saddle. Any further barrier is the height of a pose on that path over the lowest one.", "rev-vdW-DF2": [-0.83, 0.1, 9.8, 10.0, 10.1], "r²SCAN+rVV10": [-0.82, 0.0, 10.9, 10.9, 10.9], "optB88-vdW": [-0.82, 0.21, 8.7, 9.1, 9.3], "RPBE": [-0.72, 0.52, 5.3, 6.3, 7.0], "log10_prefactor": 10.9}, {"step": "Al(CH3)2Cl* → Al(CH3)2Cl(g)", "times": "6", "rev-vdW-DF2": [1.71, 1.71, 0.4, 3.4, 5.5], "r²SCAN+rVV10": [1.84, 1.84, -1.0, 2.3, 4.5], "optB88-vdW": [1.76, 1.76, -0.1, 3.0, 5.1], "RPBE": [0.93, 0.93, 8.6, 10.2, 11.3], "log10_prefactor": 18.4}, {"step": "CH3* → CH3(g)", "times": "9", "rev-vdW-DF2": [2.63, 2.63, -11.2, -6.5, -3.3], "r²SCAN+rVV10": [2.53, 2.53, -10.2, -5.7, -2.6], "optB88-vdW": [2.64, 2.64, -11.3, -6.7, -3.4], "RPBE": [2.27, 2.27, -7.3, -3.3, -0.6], "log10_prefactor": 16.6}, {"step": "Ni* → Ni(s)", "times": "3", "reaction_energy_eV": {"rev-vdW-DF2": 0.06, "r²SCAN+rVV10": -0.2, "optB88-vdW": 0.13, "RPBE": 0.2}}, {"step": "3 Ni(s) + Al* → Ni3Al(s)", "reaction_energy_eV": {"rev-vdW-DF2": -1.67, "r²SCAN+rVV10": -1.68, "optB88-vdW": -1.59, "RPBE": -1.57}}]}]}, "competing_reactions": {"fastest_steps_of_each_reactant_and_ligand": {"NiCl2*": [{"step": "NiCl2* → NiCl* + Cl*", "values": "as above"}, {"step": "Al(CH3)2* + NiCl2* → Al(CH3)2Cl* + NiCl*", "note": "Its top is the highest of several saddles.", "rev-vdW-DF2": [-0.18, 0.11, 10.7, 10.9, 11.0], "r²SCAN+rVV10": [-0.01, 0.22, 9.5, 9.9, 10.2], "optB88-vdW": [-0.24, 0.08, 11.0, 11.1, 11.2], "RPBE": [-0.15, 0.32, 8.5, 9.0, 9.5], "bonds_at_the_saddle": "Ni–Cl 3.22 Å, Al–Cl 2.40 Å", "log10_prefactor": 11.8}, {"step": "Al(CH3)3* + NiCl2* → Al(CH3)3Cl* + NiCl*", "note": "In DFT further bonds parted beyond its top.", "rev-vdW-DF2": [0.07, 0.67, 4.8, 6.1, 6.9], "r²SCAN+rVV10": [0.18, 0.81, 3.3, 4.8, 5.9], "optB88-vdW": [0.0, 0.63, 5.2, 6.4, 7.2], "RPBE": [-0.08, 0.91, 2.3, 3.9, 5.1], "bonds_at_the_saddle": "Ni–Cl 3.04 Å, Al–Cl 3.53 Å", "log10_prefactor": 11.9}, {"step": "NiCl2* → NiCl2(g)", "rev-vdW-DF2": [5.51, 5.51, -41.1, -31.1, -24.0], "r²SCAN+rVV10": [5.36, 5.36, -39.6, -29.8, -22.9], "optB88-vdW": [5.55, 5.55, -41.6, -31.4, -24.3], "RPBE": [4.56, 4.56, -31.0, -22.7, -16.9], "log10_prefactor": 17.4}], "Al(CH3)3*": [{"step": "Al(CH3)3* → Al(CH3)2* + CH3*", "values": "as above"}, {"step": "Al(CH3)3* → Al(CH3)3(g)", "rev-vdW-DF2": [1.17, 1.17, 5.8, 7.8, 9.2], "r²SCAN+rVV10": [1.32, 1.32, 4.2, 6.5, 8.1], "optB88-vdW": [1.18, 1.18, 5.7, 7.8, 9.2], "RPBE": [0.38, 0.38, 13.0, 13.1, 13.1], "log10_prefactor": 18.1}, {"step": "Al(CH3)3* + NiCl2* → Al(CH3)3Cl* + NiCl*", "values": "as above"}], "H2*": [{"step": "H2* → H2(g)", "rev-vdW-DF2": [0.05, 0.05, 11.5, 11.4, 11.3], "r²SCAN+rVV10": [0.05, 0.05, 11.5, 11.4, 11.3], "optB88-vdW": [0.06, 0.06, 11.3, 11.3, 11.2], "RPBE": [-0.01, 0.0, 12.1, 11.9, 11.8], "log10_prefactor": 11.8}, {"step": "H2* → 2 H*", "rev-vdW-DF2": [-0.8, 0.24, 8.2, 8.4, 8.6], "r²SCAN+rVV10": [-0.92, 0.27, 7.9, 8.2, 8.4], "optB88-vdW": [-0.87, 0.26, 8.0, 8.3, 8.5], "RPBE": [-0.73, 0.32, 7.3, 7.7, 8.0], "bonds_at_the_saddle": "H–H 0.92 Å", "log10_prefactor": 10.6}, {"step": "H2* + Cl* → HCl* + H*", "rev-vdW-DF2": [1.42, 1.42, -4.8, -2.3, -0.6], "r²SCAN+rVV10": [1.46, 1.46, -5.1, -2.6, -0.8], "optB88-vdW": [1.46, 1.46, -5.2, -1.0], "RPBE": [1.41, 1.42, -5.1, -2.6, -0.9], "bonds_at_the_saddle": "H–H 1.30 Å, H–Cl 1.41 Å", "log10_prefactor": 10.2}], "CH3*": [{"step": "CH3* → CH2* + H*", "rev-vdW-DF2": [-0.02, 1.44, -1.7, 0.7, 2.4], "r²SCAN+rVV10": [0.0, 1.56, -2.9, -0.3, 1.5], "optB88-vdW": [-0.07, 1.49, -2.2, 0.3, 2.1], "RPBE": [0.02, 1.5, -2.4, 0.2, 1.9], "bonds_at_the_saddle": "C–H 1.63 Å", "log10_prefactor": 13.4}, {"step": "CH3* → CH3(g)", "values": "as above"}]}, "the_precursor_alone": {"about": "One dose and purge of the precursor on the clean face at 400 °C, in rev-vdW-DF2's simulation.", "gases_given_off_less_taken_up_per_nm2": {"NiCl2(g)": -31, "Cl2(g)": 16, "AlCl3(g)": 5.8, "[NiCl2]2(g)": -0.11}, "left_on_each_nm2": {"Ni*": 12, "NiCl2*": 3.7, "AlCl3*": 1.8, "Cl*": 0.48}, "doubt": "For its gases to leave at 400 °C, the model's crowding has to weaken their binding: Cl2's by at least 3.7 eV. On a real face they may stay, or react in another way.", "one_of_its_routes": "NiCl2(g) → Ni(s) + Cl2(g)", "steps": [{"step": "NiCl2(g) → NiCl2*", "rev-vdW-DF2": [-5.51, 0.0, 3.4, 3.8, 3.8], "r²SCAN+rVV10": [-5.36, 0.0, 3.2, 3.8, 3.8], "optB88-vdW": [-5.55, 0.0, 3.5, 3.8, 3.8], "RPBE": [-4.56, 0.0, 3.9, 3.8, 3.8]}, {"step": "NiCl2* → NiCl* + Cl*", "values": "as above"}, {"step": "NiCl* → Ni* + Cl*", "values": "as above"}, {"step": "2 Cl* → Cl2(g)", "note": "No minimum was found for Cl2*, whose pieces stand for it.", "rev-vdW-DF2": [5.87, 5.87, -46.6, -35.9, -28.3], "r²SCAN+rVV10": [6.28, 6.28, -51.1, -39.5, -31.5], "optB88-vdW": [5.97, 5.97, -47.7, -36.8, -29.1], "RPBE": [5.38, 5.38, -41.5, -31.6, -24.7], "log10_prefactor": 15.7}, {"step": "Ni* → Ni(s)", "values": "as above"}]}, "by_thermodynamics": {"about": "Each reactant's most favourable overall reaction by itself or with the film, whatever its rate, among the calculated solids and this network's gases, by rev-vdW-DF2's free energy at 300 °C.", "NiCl2": {"reaction": "5/3 Ni2Al3(s) + NiCl2(g) → 2/3 AlCl3(s) + 13/3 NiAl(s)", "electronic energy, and free energy at 200, 300 and 400 °C with each gas at 1 bar, in eV": {"rev-vdW-DF2": [-4.76, -3.83, -3.65, -3.47], "r²SCAN+rVV10": [-4.65, -3.72, -3.53, -3.35], "optB88-vdW": [-4.7, -3.77, -3.58, -3.4], "RPBE": [-3.49, -2.56, -2.38, -2.2]}, "agreement": "The functionals agree on the sign at 300 °C, where they differ by up to 1.27 eV, or 39% of its mean size."}, "Al(CH3)3": {"reaction": "Al(CH3)3(g) → 1/4 Al4C3(s) + 9/4 CH4(g)", "electronic energy, and free energy at 200, 300 and 400 °C with each gas at 1 bar, in eV": {"rev-vdW-DF2": [-1.58, -1.92, -1.98, -2.05], "r²SCAN+rVV10": [-1.71, -2.04, -2.11, -2.17], "optB88-vdW": [-1.54, -1.87, -1.94, -2.01], "RPBE": [-1.28, -1.62, -1.69, -1.75]}, "agreement": "The functionals agree on the sign at 300 °C, where they differ by up to 0.42 eV, or 22% of its mean size."}, "H2": "none"}, "decomposition_in_the_gas": {"method": "Single points in Gaussian bases in our DFT code, on PBE0-D3(BJ) structures, for the single steps that a search with the learned potential OrbMol-v2 found likeliest. Saddles have transition-state theory's rates, and bonds that break without one a ceiling, from rejoining at every collision. The rates are for 10 Pa of the vapour in 100 Pa of N2, and are forward ones alone, so less is lost where the products rejoin. Surfaces, chains and routes of several steps aren't counted, and can be far faster. Against 5 measured rates of silanes' and aluminium alkyls' eliminations at high pressure, the rates were off by a mean factor of 18.1 in ωB97M-V, 19.8 in PBE0-D3(BJ) and 86.0 in r²SCAN-D4. As free-energy barriers, in ωB97M-V, 8 differences between them of over 0.2 eV (0.68 on average) were 29% off, and 100% had the right sign. So ωB97M-V missed our pass mark (tenfold, with differences under 50% off and 85% right in sign). No transition metal's rate was checked, nor the slowing at low pressure. These rates aren't in the simulation.", "NiCl2": {"fastest_at_400_°C": "NiCl2 → NiCl + Cl", "doubts": ["These are the rates of the route through single NiCl2 alone, and neither the vapour's rate nor a ceiling on it: at 300 °C it's mostly oligomers, which may decompose far faster by themselves."], "log10 of the calculated channels' forward rate per second at 200, 300 and 400 °C": {"ωB97M-V": [-29.8, -21.9, -16.8], "PBE0-D3(BJ)": [-31.4, -23.2, -17.9], "r²SCAN-D4": [-35.1, -26.2, -20.6], "ωB97M(2)": [-28.6, -20.9, -16.0], "CCSD(T)": [-32.5, -24.1, -18.7]}, "notes_on_the_results": {"doubts": ["The splitting of Ni2Cl4 isn't counted as decomposition. In ωB97M-V, under 0.1% of the formula units in 10 Pa are single NiCl2 at 100 °C, and 96.7% at 400 °C. The total lacks their reactions with each other, and the oligomers' own channels."]}}, "Al(CH3)3": {"fastest_at_400_°C": "Al(CH3)3 → Al(CH3)2 + CH3", "log10 of a ceiling on the calculated channels' forward rate per second at 200, 300 and 400 °C": {"ωB97M-V": [-21.6, -14.8, -9.9], "PBE0-D3(BJ)": [-18.9, -12.6, -8.1], "r²SCAN-D4": [-17.6, -11.4, -7.1], "ωB97M(2)": [-21.1, -14.3], "CCSD(T)": [-20.3, -13.7, -9.0]}}, "H2": {"fastest_at_400_°C": "H2 → 2 H", "log10 of a ceiling on the calculated channels' forward rate per second at 200, 300 and 400 °C": {"ωB97M-V": [-39.8, -31.6, -25.8], "PBE0-D3(BJ)": [-38.0, -30.1, -24.5], "r²SCAN-D4": [-39.4, -31.3, -25.6], "ωB97M(2)": [-39.8, -31.6, -25.8], "CCSD(T)": [-40.2, -31.9, -26.1]}}}}, "simulated_growth": {"about": "Simulated every 25 °C. Growth is the metal's atoms a nm² in the last cycle, and counts from 0.15. It's unlimited, as in chemical vapour deposition, if it's over 30 or if a dose of the precursor by itself still deposits over a quarter as much after 200 to 1,900 s of it, on the shared steps, which lack any traps or routes that this cycle's add. That deposit may then still be changing, by tenfold or more. What one reactant deposits otherwise is named at about that share, and etching is a net loss of the metal. Such rates assume an endless supply of gas. Self-limited growth needn't be saturated, since the cycle may clear the residues that stop a reactant by itself. A window is where growth is self-limited, the metal's share of the deposit is within 9 at.% of the film's, the precursor doesn't go on depositing with its residues, and no foreign solid is named. One is named only if it's favoured at the end of every dose (in unlimited growth, of the precursor's), among the elements and the incomplete set of compounds, nearly all binary, that were calculated. The face also has to hold over one atom a nm² of each of its foreign elements, even if only in whole ligands, so a solid may be favoured within a window too. Of several, the one that gains most for each of its atoms is named, though another may be more stable. Wherever growth passed those tests as self-limited, up to five cycles were also run with the precursor's dose 100 times as long, and likewise with that of any co-reactant with Al or Zn. The precursor's part of a deposit is its metal, and that co-reactant's is all the rest. Unless that part was then under 4.5 atoms a nm², or under 7.5 times the usual growth, whole runs followed with the dose 10 and 100 times as long, and one that swings gives its mean. A rise from one length to the next is steep if each usual dose's length adds over 0.15 atoms a nm², and over a quarter of the usual growth. Growth doesn't count as self-limited where that part passes 45 atoms a nm² (80 for the precursor on a metal, with a co-reactant of Si or B, or with one of Al or Zn where the precursor alone deposits under 0.15) with or after a steep rise, even if it then levels off. Where the hundredfold dose gave under 45, but over 13.5 and over 22.5 times the usual growth, a dose 1,000 times as long was run too, which counts only if its own rise is steep. All those runs start from the clean face, which a longer dose can poison sooner, so a rise can be missed. The amounts are given up to 400 °C, and not for the further runs. All four functionals put every checked deposition from a halide, a carbonyl or RuO4 too far uphill, by about half of its enthalpy's mean size, so a lack of growth, or etching, may be false even where they agree.", "doubt": "For this halide the functionals may err downhill. rev-vdW-DF2's enthalpy of NiCl2(g) → Ni(s) + Cl2(g) at 25 °C is 0.29 eV, 63% under CCSD(T)'s 0.78 (which uses the metal's measured sublimation), and optB88-vdW's is near it. So their growth, above all by the precursor alone, may be false or begin too cold. Any metal from the precursor by itself grows at this compound face's rates, though it would soon cover the face, so such growth may be false. In rev-vdW-DF2 NiCl2's dose is over 10,000 times its vapour pressure at 50 to 275 °C, so it would probably just condense there. The model doesn't let it, so any growth there may be false. In rev-vdW-DF2 at 275 to 400 °C a dose converts or removes nearly all of the main solid in the one layer within reach, so with a deeper reach it might go on.", "rev-vdW-DF2": {"outcomes": {"50 °C": "no growth of Ni2Al3, with solid AlCl3 favoured", "75 °C": "no growth of Ni2Al3", "100 °C": "no growth of Ni2Al3, with solid C favoured", "125 to 250 °C": "self-limited growth, off the film's composition, with solid C favoured", "275 to 300 °C": "self-limited growth, off the film's composition, with solid C favoured; a dose converts or removes nearly all of the main solid within reach, so the amounts may depend on that assumed depth", "325 to 425 °C": "unlimited growth, with solid C favoured; a dose converts or removes nearly all of the main solid within reach, so the amounts may depend on that assumed depth", "450 °C": "unlimited growth, with solid C favoured; a dose converts or removes nearly all of the main solid within reach, so the amounts may depend on that assumed depth; the co-reactant by itself, from the clean face, goes on depositing its own metal", "475 to 650 °C": "unlimited growth, off the film's composition, with solid C favoured; a dose converts or removes nearly all of the main solid within reach, so the amounts may depend on that assumed depth; the co-reactant by itself, from the clean face, goes on depositing its own metal"}, "°C": [100, 150, 200, 250, 300, 350, 400], "Ni in a cycle": [0, 4.0, 4.1, 3.8, 7.1, 18, 35], "Al in a cycle": [0, 0, 0.32, 1.8, 7.4, 21, 54], "Ni from the precursor alone": [0, 0.0065, 0.22, 0.39, 0.94, 7.4, 15], "atoms from Al(CH3)3 alone, in one dose after a long exposure of the clean face": [0, 0, 0, 0, 0.028, 0.39, 3.5], "atoms a nm² in a cycle with longer doses of NiCl2": {"300 °C": {"times as long": [1, 10, 100], "Ni": [7.1, 12, 66], "Al": [7.4, 8.2, 4.1]}}, "at_100_°C_where_the_cycles_give_no_growth": {"left_on_each_nm2": {"NiCl2*": 5.3, "Al(CH3)Cl2*": 1.8, "AlCl3*": 1.3, "Ni*": 1.2}, "most_limiting_step": "None was confirmed. Making NiCl2* → NiCl* + Cl* ten times faster both ways raises the growth a few cycles later from 0.0014 to 0.0037, the most of 11 tried that pile up no residue, but that gain fades. Over the last 20 of 200 more cycles the mean growth is -4.3e-05 with that haste, and 0.00092 without. No other step was followed so long."}}, "r²SCAN+rVV10": {"outcomes": {"50 °C": "no growth of Ni2Al3, with solid AlCl3 favoured", "75 °C": "no growth of Ni2Al3", "100 to 125 °C": "no growth of Ni2Al3, with solid C favoured", "150 to 200 °C": "self-limited growth, off the film's composition, with solid C favoured", "225 °C": "self-limited growth, with solid C favoured", "250 to 325 °C": "self-limited growth, with solid C favoured; a dose converts or removes nearly all of the main solid within reach, so the amounts may depend on that assumed depth", "350 °C": "growth, with solid C favoured; a dose converts or removes nearly all of the main solid within reach, so the amounts may depend on that assumed depth; the co-reactant by itself, from the clean face, goes on depositing its own metal", "375 °C": "growth, off the film's composition, with solid C favoured; a dose converts or removes nearly all of the main solid within reach, so the amounts may depend on that assumed depth; the co-reactant by itself, from the clean face, goes on depositing its own metal", "400 °C": "the cycles deposit an excess of the co-reactant's metal, off the film's composition, with solid C favoured; a dose converts or removes nearly all of the main solid within reach, so the amounts may depend on that assumed depth; the co-reactant by itself, from the clean face, goes on depositing its own metal", "425 to 650 °C": "unlimited growth, off the film's composition, with solid C favoured; a dose converts or removes nearly all of the main solid within reach, so the amounts may depend on that assumed depth; the co-reactant by itself, from the clean face, goes on depositing its own metal"}, "°C": [100, 150, 200, 250, 300, 350, 400], "Ni in a cycle": [0.0079, 3.9, 2.5, 3.7, 8.9, 19, 27], "Al in a cycle": [0, 0.23, 2.6, 4.9, 14, 36, 110], "Ni from the precursor alone": [0, 0, -0.029, -0.013, 0.01, 0, 0], "atoms from Al(CH3)3 alone, in one dose after a long exposure of the clean face": [0, 0, 0, 0.041, 0.77, 8.7, 41], "atoms a nm² in a cycle with longer doses of Al(CH3)3": {"300 °C": {"times as long": [1, 10, 100], "Ni": [8.9, 12, 16], "Al": [14, 23, 92]}, "325 °C": {"times as long": [1, 10, 100], "Ni": [16, 19, 21], "Al": [26, 54, 290]}}, "at_125_°C_where_the_cycles_give_no_growth": {"left_on_each_nm2": {"Ni*": 5.3, "NiCl2*": 5.0, "Al(CH3)Cl2*": 2.2, "H*": 1.2}, "most_limiting_step": "Al(CH3)3Cl* → Al(CH3)2Cl* + CH3*, in the dose and purge of Al(CH3)3. Its barrier on the bare face is 0.00 eV. Made ten times faster both ways, it raises the growth a few cycles later from 0.055 to 0.47, the most of 8 tried that pile up no residue. Over the last 20 of 200 more cycles the mean growth is 0.47 with that haste, and 0.058 without."}}, "optB88-vdW": {"outcomes": {"50 °C": "no growth of Ni2Al3, with solid AlCl3 favoured", "75 °C": "no growth of Ni2Al3", "100 to 125 °C": "no growth of Ni2Al3, with solid C favoured", "150 to 275 °C": "self-limited growth, off the film's composition, with solid C favoured", "300 °C": "self-limited growth, off the film's composition, with solid C favoured; a dose converts or removes nearly all of the main solid within reach, so the amounts may depend on that assumed depth", "325 to 400 °C": "self-limited growth, with solid C favoured; a dose converts or removes nearly all of the main solid within reach, so the amounts may depend on that assumed depth", "425 °C": "growth, with solid C favoured; a dose converts or removes nearly all of the main solid within reach, so the amounts may depend on that assumed depth; the deposit rises steeply with a longer dose of Al(CH3)3, to several layers", "450 °C": "unlimited growth, with solid C favoured; a dose converts or removes nearly all of the main solid within reach, so the amounts may depend on that assumed depth; the co-reactant by itself, from the clean face, goes on depositing its own metal", "475 to 650 °C": "unlimited growth, off the film's composition, with solid C favoured; a dose converts or removes nearly all of the main solid within reach, so the amounts may depend on that assumed depth; the co-reactant by itself, from the clean face, goes on depositing its own metal"}, "°C": [100, 150, 200, 250, 300, 350, 400], "Ni in a cycle": [0, 4.7, 3.8, 4.4, 10, 14, 25], "Al in a cycle": [0, 0.041, 0.21, 2.5, 10, 18, 38], "Ni from the precursor alone": [0, -0.028, 0.057, 0.1, 0.33, 2.3], "atoms from Al(CH3)3 alone, in one dose after a long exposure of the clean face": [0, 0, 0, 0, 0.014, 0.28, 2.5], "atoms a nm² in a cycle with longer doses of NiCl2": {"350 °C": {"times as long": [1, 10, 100], "Ni": [14, 26, 140], "Al": [18, 30, 77]}, "375 °C": {"times as long": [1, 10, 100], "Ni": [19, 32, 190], "Al": [29, 46, 190]}, "400 °C": {"times as long": [1, 10, 100], "Ni": [25, 47, 250], "Al": [38, 70, 280]}}, "atoms a nm² in a cycle with longer doses of Al(CH3)3": {"400 °C": {"times as long": [1, 10, 100], "Ni": [25, 28, 34], "Al": [38, 73, 280]}}, "at_125_°C_where_the_cycles_give_no_growth": {"left_on_each_nm2": {"Ni*": 8.2, "NiCl2*": 5.1, "Al(CH3)Cl2*": 1.6}, "most_limiting_step": "NiCl2* → NiCl* + Cl*, in the dose and purge of Al(CH3)3. Its barrier on the bare face is 0.10 eV. Made ten times faster both ways, it raises the growth a few cycles later from 0.031 to 0.1, the most of 11 tried that pile up no residue. Over the last 20 of 200 more cycles the mean growth is 0.16 with that haste, and 0.042 without."}}, "RPBE": {"outcomes": {"50 °C": "no growth of Ni2Al3, with solid AlCl3 favoured", "75 to 100 °C": "no growth of Ni2Al3", "125 °C": "self-limited growth, off the film's composition", "150 to 225 °C": "self-limited growth, off the film's composition, with solid C favoured", "250 to 275 °C": "self-limited growth, off the film's composition, with solid C favoured; a dose converts or removes nearly all of the main solid within reach, so the amounts may depend on that assumed depth", "300 to 325 °C": "self-limited growth, with solid C favoured; a dose converts or removes nearly all of the main solid within reach, so the amounts may depend on that assumed depth", "350 to 375 °C": "growth, with solid C favoured; a dose converts or removes nearly all of the main solid within reach, so the amounts may depend on that assumed depth; the deposit rises steeply with a longer dose of Al(CH3)3, to several layers", "400 °C": "growth, off the film's composition, with solid C favoured; a dose converts or removes nearly all of the main solid within reach, so the amounts may depend on that assumed depth; the deposit rises steeply with a longer dose of Al(CH3)3, to several layers", "425 to 650 °C": "the cycles deposit an excess of the co-reactant's metal, off the film's composition, with solid C favoured; a dose converts or removes nearly all of the main solid within reach, so the amounts may depend on that assumed depth; the co-reactant by itself, from the clean face, goes on depositing its own metal"}, "°C": [100, 150, 200, 250, 300, 350, 400], "Ni in a cycle": [0.01, 2.1, 5.2, 12, 16, 22], "Al in a cycle": [0, 0, 0.11, 4.8, 13, 24, 59], "Ni from the precursor alone": [-0.011, 0, 0, 0, 0, 0, 0], "atoms from Al(CH3)3 alone, in one dose after a long exposure of the clean face": [0, 0, 0, 0.016, 0.31, 3.5, 4.7], "atoms a nm² in a cycle with longer doses of Al(CH3)3": {"325 °C": {"times as long": [1, 10, 100], "Ni": [13, 20, 29], "Al": [16, 35, 140]}, "350 °C": {"times as long": [1, 10, 100], "Ni": [16, 23, 30], "Al": [24, 67, 360]}, "375 °C": {"times as long": [1, 10, 100], "Ni": [20, 28, 31], "Al": [36, 140, 970]}, "400 °C": {"times as long": [1, 10, 100], "Ni": [22, 30, 32], "Al": [59, 300, 2200]}}, "still_changing_in_the_last_cycle": "100 °C", "at_100_°C_where_the_cycles_give_no_growth": {"left_on_each_nm2": {"Ni*": 8.5, "NiCl2*": 4.7, "AlCl3*": 3.1, "H*": 0.85}, "most_limiting_step": "None was confirmed. Making NiCl2* → NiCl2(g) ten times faster both ways raises the growth a few cycles later from 0.012 to 0.045, the most of 9 tried that pile up no residue, but that gain fades. Over the last 20 of 200 more cycles the mean growth is 0.046 with that haste, and 0.036 without. No other step was followed so long."}}, "rev-vdW-DF2, if every adsorbate crowds every other": {"50 °C": "no growth of Ni2Al3, with solid AlCl3 favoured", "75 to 175 °C": "no growth of Ni2Al3", "200 to 300 °C": "unlimited growth, off the film's composition, with solid NiCl2 favoured", "325 to 475 °C": "unlimited growth, off the film's composition", "500 to 525 °C": "unlimited growth, off the film's composition; the co-reactant by itself, from the clean face, goes on depositing its own metal", "550 °C": "unlimited growth, off the film's composition; a dose converts or removes nearly all of the main solid within reach, so the amounts may depend on that assumed depth; the co-reactant by itself, from the clean face, goes on depositing its own metal", "575 to 600 °C": "unlimited growth, with solid C favoured; a dose converts or removes nearly all of the main solid within reach, so the amounts may depend on that assumed depth; the co-reactant by itself, from the clean face, goes on depositing its own metal", "625 to 650 °C": "unlimited growth, off the film's composition, with solid C favoured; a dose converts or removes nearly all of the main solid within reach, so the amounts may depend on that assumed depth; the co-reactant by itself, from the clean face, goes on depositing its own metal"}, "rev-vdW-DF2, if a metal atom can join or leave the film with one halogen, as at a kink": {"50 °C": "no growth of Ni2Al3, with solid AlCl3 favoured", "75 °C": "no growth of Ni2Al3", "100 °C": "no growth of Ni2Al3, with solid C favoured", "125 to 250 °C": "self-limited growth, off the film's composition, with solid C favoured", "275 to 300 °C": "unlimited growth, off the film's composition, with solid C favoured; a dose converts or removes nearly all of the main solid within reach, so the amounts may depend on that assumed depth", "325 to 425 °C": "unlimited growth, with solid C favoured; a dose converts or removes nearly all of the main solid within reach, so the amounts may depend on that assumed depth", "450 °C": "unlimited growth, with solid C favoured; a dose converts or removes nearly all of the main solid within reach, so the amounts may depend on that assumed depth; the co-reactant by itself, from the clean face, goes on depositing its own metal", "475 to 650 °C": "unlimited growth, off the film's composition, with solid C favoured; a dose converts or removes nearly all of the main solid within reach, so the amounts may depend on that assumed depth; the co-reactant by itself, from the clean face, goes on depositing its own metal"}}, "one_simulated_cycle": {"about": "Cycle 60 of rev-vdW-DF2's simulation at 225 °C, on each nm². Only the largest amounts are given.", "doses": [{"dose": "NiCl2", "gases_given_off_less_taken_up": {"C2H4(g)": 3.9, "[NiCl2]2(g)": -1.8, "NiCl2(g)": -0.45, "H2(g)": 0.0084}, "left_after_its_purge": {"Ni*": 12, "NiCl2*": 3.5, "CH*": 1.2, "Cl*": 1.0}, "change_in_solids": {"Ni(s)": 0.51}}, {"dose": "Al(CH3)3", "gases_given_off_less_taken_up": {"Al(CH3)3(g)": -8.7, "Al(CH3)2Cl(g)": 7.9, "H2(g)": 3.9, "CH3(g)": 2.0, "CH4(g)": 0.44}, "left_after_its_purge": {"Ni*": 12, "CH2*": 7.2, "CH*": 1.7}, "change_in_solids": {"Ni(s)": 1.1, "Ni3Al(s)": 0.77}}, {"dose": "H2", "gases_given_off_less_taken_up": {"H2(g)": -0.28, "CH3(g)": 0.0055}, "left_after_its_purge": {"Ni*": 12, "CH2*": 7.8, "CH*": 1.2}, "change_in_solids": {}}]}, "simulated_window_up_to_400_°C": {"rev-vdW-DF2": "none", "r²SCAN+rVV10": "none", "optB88-vdW": "none", "RPBE": "none", "agreement": "No functional has one.", "rev-vdW-DF2, if every adsorbate crowds every other": "none", "rev-vdW-DF2, if a metal atom can join or leave the film with one halogen, as at a kink": "none", "self-limited growth, without the window's other conditions": {"rev-vdW-DF2": "125 to 300 °C", "r²SCAN+rVV10": "150 to 325 °C", "optB88-vdW": "150 to 400 °C", "RPBE": "125 to 325 °C"}}}